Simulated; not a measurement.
{"formula": "MoPt", "space_group": "Pmma", "property": "relaxed structure and ground state", "method": {"name": "revPBE+D3", "program": "dft", "in_general": "The crystal is relaxed with density functional theory in a plane-wave PAW code, using revPBE+D3, with spin. That is revPBE, a GGA functional, with the D3(BJ) correction for dispersion forces. DFT starts from a learned potential's guess (PET-MAD or PET-OMat) where that lies near the starting structure, and from the starting structure too where the guess goes far. A few collinear magnetic orders are tried wherever a moment survives, and the relaxation keeps the starting symmetry unless such an order lowers it. All this is at 0 K, for perfectly ordered crystals, without zero-point energy, spin–orbit coupling or a Hubbard U."}, "values": {"volume_Å3_per_atom": 14.69, "density_g_per_cm3": 16.45, "formation_energy_eV_per_atom": -0.355, "band_gap_eV": 0.0, "magnetic_order": "none"}, "structure": {"cell": {"a": 4.438, "b": 2.708, "c": 4.89}, "sites": [["Mo", "2e", 0.25, 0, 0.1629], ["Pt", "2f", 0.25, 0.5, 0.6641]], "relaxed_in": "revPBE+D3", "starting_structure": "a calculated one from the Materials Project", "before_relaxation": {"space_group": "Pmma", "cell": {"a": 4.477, "b": 2.734, "c": 4.958}, "sites": [["Mo", "2e", 0.25, 0, 0.1618], ["Pt", "2f", 0.25, 0.5, 0.6627]]}}, "notes_on_the_results": {"notes": ["Relaxed MoPt: space group Pmma, 4 atoms in the primitive cell, 14.69 Å³ per atom, 16.45 g/cm³", "Neighbours: Mo has 4 Mo (2 at 2.71 and 2 at 2.73 Å) and 8 Pt (4 at 2.73, 2 at 2.79 and 2 at 2.80 Å) [anticuboctahedron]. Pt has 4 Pt (2 at 2.71 and 2 at 2.74 Å) and 8 Mo (4 at 2.73, 2 at 2.79 and 2 at 2.80 Å) [anticuboctahedron].", "Formation energy: −0.355 eV per atom, from bcc Mo (space group Im-3m) and fcc Pt (space group Fm-3m).", "Magnetism: no moments. No lower state came from starting with parallel or opposed spins.", "Band gap (revPBE+D3): none, so it is a metal. The density of states at the Fermi level, averaged over about 0.1 eV, is 0.79 per eV per atom."]}, "run_times": {"this_calculation": ["revPBE+D3 single point, 17 runs: from 3 s (4 atoms, 144 k-points, spin-polarised) to 9 s (8 atoms, 256 k-points, spin-polarised, light settings) on 4 vCPUs (AMD EPYC), summing to 94 s.", "revPBE+D3 relaxation (4 atoms, 600 k-points, 7 steps): 7 s on 4 vCPUs (AMD EPYC).", "revPBE+D3 relaxation (4 atoms, 3,520 k-points, 5 steps): 9 s on 16 vCPUs (AMD EPYC).", "revPBE+D3 single point with band energies (4 atoms, 756 k-points, bands at 584 k-points): 8 s on 4 vCPUs (AMD EPYC).", "s-dftd3, D3 dispersion energies at several volumes (4 atoms): 1 s on 4 vCPUs (AMD EPYC).", "Together these used 9.7 vCPU-minutes."]}}